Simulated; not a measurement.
{"formula": "ZnVF5", "space_group": "C2/c", "property": "refractive index and optical absorption", "method": {"name": "r²SCAN+U by independent particles, moved to HSE06's gap, without excitons, local fields, phonons or spin–orbit coupling", "program": "dft", "known_error": "We have no test on magnets, and in our tests on 54 other crystals with direct gaps over 1.2 eV, it missed the refractive index measured below the gap by 3% on average."}, "notes": ["In a magnet one shift for all transitions is crude, and those within an ion's own shell, which colour many such crystals, are missing.", "The onsets share the error of HSE06's gap. In our tests on 44 magnetic insulators of 3d metals, HSE06 missed the measured gap, mostly an edge of absorption, by 0.7 eV on average, and was usually too wide.", "Coordinates of k are in the reciprocal axes of the conventional cell.", "The remaining notes are on the crystal's structure and ground state.", "In our tests on five chlorides and bromides, the gap in r²SCAN with a U was up to 1.5 eV too narrow. We have tested no fluoride, whose gap may be several eV too narrow.", "r²SCAN+U can choose the wrong magnetic order, or give one to a crystal that really has none."], "caution": "Some of these results are doubtful; see the notes after them.", "values": {"refractive_index_at_long_wavelengths": 1.53, "electronic_permittivity": 2.34, "refractive_index_at_589_nm": 1.54, "refractive_index_at_589_nm_by_polarisation": {"along c": 1.49, "along b": 1.56, "perpendicular to the bc plane": 1.57}, "birefringence_at_long_wavelengths": 0.073, "birefringence_at_589_nm": 0.078, "abbe_number": 60, "onset_of_direct_absorption_at_1_per_μm_eV": 5.47, "onset_above_band_gap_eV": 1.72, "onset_of_direct_absorption_at_10_per_μm_eV": 6.38, "direct_absorption_at_589_nm_per_μm": 0, "efficiency_of_an_ideal_solar_cell_0.5_μm_thick_by_direct_absorption_percent": 0.1}, "structure": {"cell": {"a": 8.519, "b": 6.127, "c": 7.487, "beta": 116.63}, "sites": [["Zn", "4e", 0, 0.4689, 0.25], ["V", "4a", 0, 0, 0], ["F", "4e", 0, 0.1215, 0.25], ["F", "8f", 0.0269, 0.3015, 0.9555], ["F", "8f", 0.247, 0.0417, 0.6383]], "relaxed_in": "r²SCAN+U (U = 1 eV on V)", "starting_structure": "a calculated one from the Materials Project"}, "ground_state": {"method": "r²SCAN+U", "program": "dft", "energy_above_hull_meV_per_atom": 35, "magnetic_order": "antiferromagnetic"}, "notes_on_the_results": {"notes": ["Every transition is moved up by 1.78 eV, which makes the least direct gap 3.75 eV, as in HSE06. That is also its band gap.", "The transition across r²SCAN+U's least direct gap, at the zone-boundary point k = (0.5, 0.5, 0), is forbidden or nearly so: its Kane energy 2|p|²/m is under 0.01 eV. No transition at that point up to 3.0 eV higher has a mean Kane energy of 1 eV.", "Direct absorption that is under 1 per μm, but can still matter in a thick piece, begins at the least direct gap of 3.75 eV.", "Some polarisation reaches 1 per μm at 3.97 eV, but from 4.02 to 5.40 eV none does, and only at 6.34 eV do they all. The first polarisation lies at 5° from a and the last perpendicular to the bc plane, 21° apart. In between, the strongest absorption falls back to 0.00 per μm, at 4.18 eV.", "Up to 11 eV, the mean ε₂, smoothed by 0.1 eV, has peaks of 0.29 at 6.5 eV, 1.0 at 7.7 eV and 2.5 at 9.9 eV.", "A weaker band lies below the main absorption, and the onset at 1 per μm may be either's."]}, "run_times": {"this_property": ["HSE06 single point with band energies (14 atoms, 48 k-points, bands at 3 k-points, spin-polarised): 70 s on 16 vCPUs (Intel Xeon).", "r²SCAN+U single point with independent-particle optics, 2 runs (14 atoms, 245 k-points, spin-polarised): 53 s (1 k-point for the optics, 30 empty bands) and 17 min (50 empty bands, k·p interpolation between the k-points) on 16 vCPUs (AMD EPYC).", "Together these used 5.2 vCPU-hours."]}}